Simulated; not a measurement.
{"formula": "K2NaCa2TiSi7O19(OH)", "space_group": "P-1", "property": "Bader charges", "method": {"name": "r²SCAN, with Bader's analysis of the density", "program": "our DFT code", "known_error": "In our tests on over 100 crystals, our DFT code's and VASP's mean charges of an element differed by 0.01 e in the median, and by about 0.3 e at most, in perchlorates, where our DFT code's match a calculation with all the electrons."}, "notes": ["Sites are numbered by element in the order of the structure's list, and are given only where an element's atoms differ by 0.05 e or more.", "A Bader charge is not an oxidation state: in a salt it's usually smaller, and in an alloy it also counts how the atoms share the space.", "Our own script averages the atoms' charges, and gives any maximum of the density on a bond between two like atoms of a non-metal or metalloid to those atoms.", "The remaining notes are on the crystal's structure and ground state.", "In a wide-gap oxide of Ti, V, Nb, Ta, Mo or W, the gap in r²SCAN is typically 0 to 15% below the measured edge of absorption, by our tests."], "values": {"mean_charges_e": {"K": 0.9, "Na": 0.89, "Ca": 1.63, "Ti": 2.39, "H": 0.63, "Si": 3.33, "O": -1.61}, "charges_of_unlike_sites_e": {"O1": -1.7, "O2": -1.51, "O3": -1.58, "O4": -1.7, "O5": -1.69, "O6": -1.17, "O7": -1.63, "O8": -1.63, "O9": -1.69, "O10": -1.7, "O11": -1.49, "O12": -1.57, "O13": -1.63, "O14": -1.56, "O15": -1.69, "O16": -1.7, "O17": -1.63, "O18": -1.62, "O19": -1.7, "O20": -1.7}, "mean_basin_volumes_Å3": {"K": 21.0, "Na": 8.2, "Ca": 11.8, "Ti": 7.0, "H": 1.4, "Si": 2.8, "O": 17.0}}, "structure": {"cell": {"a": 7.067, "b": 10.408, "c": 12.172, "alpha": 92.67, "beta": 90.61, "gamma": 99.13}, "sites": [["K", "2i", 0.218, 0.3361, 0.0982], ["K", "2i", 0.2733, 0.5513, 0.6514], ["Na", "2i", 0.3893, 0.0219, 0.8909], ["Ca", "2i", 0.0886, 0.8795, 0.4069], ["Ca", "2i", 0.4096, 0.1247, 0.5799], ["Ti", "2i", 0.1022, 0.9863, 0.0999], ["H", "2i", 0.2993, 0.7409, 0.8284], ["Si", "2i", 0.0039, 0.3163, 0.8181], ["Si", "2i", 0.1259, 0.8695, 0.6916], ["Si", "2i", 0.1965, 0.3159, 0.4156], ["Si", "2i", 0.2659, 0.6029, 0.3508], ["Si", "2i", 0.2805, 0.7244, 0.0094], ["Si", "2i", 0.4239, 0.1284, 0.2992], ["Si", "2i", 0.4323, 0.31, 0.8137], ["O", "2i", 0.0039, 0.7242, 0.656], ["O", "2i", 0.0503, 0.9194, 0.8067], ["O", "2i", 0.0585, 0.8349, 0.2144], ["O", "2i", 0.068, 0.5933, 0.2766], ["O", "2i", 0.0895, 0.6439, 0.0651], ["O", "2i", 0.1181, 0.0986, 0.986], ["O", "2i", 0.126, 0.9659, 0.5932], ["O", "2i", 0.1876, 0.2574, 0.5336], ["O", "2i", 0.2324, 0.368, 0.8307], ["O", "2i", 0.239, 0.475, 0.4256], ["O", "2i", 0.27, 0.6725, 0.8805], ["O", "2i", 0.2894, 0.8785, 0.0271], ["O", "2i", 0.3046, 0.7317, 0.4276], ["O", "2i", 0.3348, 0.0826, 0.1799], ["O", "2i", 0.3419, 0.836, 0.7172], ["O", "2i", 0.3672, 0.2721, 0.3381], ["O", "2i", 0.3778, 0.0299, 0.3962], ["O", "2i", 0.4093, 0.1678, 0.7613], ["O", "2i", 0.4379, 0.5836, 0.2641], ["O", "2i", 0.4679, 0.6737, 0.0627]], "relaxed_in": "r²SCAN", "starting_structure": "a measured one from the Crystallography Open Database"}, "ground_state": {"method": "r²SCAN", "program": "our DFT code", "energy_above_hull_meV_per_atom": 0, "magnetic_order": "none"}, "run_times": {"this_property": ["Our DFT code, r²SCAN single point with Bader charges (68 atoms, 48 k-points): 96 s on 16 vCPUs (Intel Xeon)."]}}